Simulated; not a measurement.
{"formula": "CuInO2", "space_group": "R-3m", "property": "orbital make-up of the electronic states", "method": {"name": "r²SCAN, with Löwdin's projections of the states", "program": "our DFT code", "known_error": "In our tests on 61 crystals, our DFT code and VASP agreed within 0.05 eV on a centre and 1 point on a share nine times in ten, but another choice of orbitals often changes a share by 10 to 60% of itself, and typically moves a centre by 0.1 eV, or by 0.3 for an early metal's d and 0.7 for a metal's p."}, "notes": ["Our DFT code projects the states on free atoms' orbitals, made orthogonal by Löwdin's method, and our own script averages over energy, so counts and shares are approximate.", "A shell's centre is the mean energy of the middle 80% of its filled states, over all its element's atoms, and its marks are the means around their 10% and 90% points. Its count includes its share of the bonds, so a formally empty shell has one too.", "What a shell has below the lowest energy that is counted, as in the 2s bands of N, O and F, is left out, so its count can be short.", "Energies are from the valence-band top, and states are counted down to −12 eV, or −17 for In 5s. A shell may have gaps between its marks, so its centre is a mean and needn't be a level. Weight in a distant band can pull a mark far out, and the centre too.", "The shares of the highest filled and the lowest empty state are means over any states that are degenerate with them. Those within 0.3 eV can differ, since a flatter band nearby can outweigh that state.", "The rest of the states lies in shells that aren't named, such as most elements' outer s, or in no orbital, as between the atoms. Most metals' empty p shells aren't projected on, so their neighbours' counts and shares take in part of that weight.", "These states are calculated without spin–orbit coupling, which would split In 5p.", "The remaining notes are on the crystal's structure and ground state.", "r²SCAN binds monovalent Cu in oxides too weakly against divalent Cu and the metal, by about 0.1 eV for each Cu atom in our test against measurement. So it makes Cu₂O unstable against CuO and Cu, though the real one is stable.", "r²SCAN puts Cu's and Ag's filled d levels too high, so such a compound's gap is typically 0.8 to 1.5 eV too narrow, and can close."], "structure": {"cell": {"a": 3.307, "c": 17.317}, "sites": [["Cu", "3a", 0, 0, 0], ["In", "3b", 0, 0, 0.5], ["O", "6c", 0, 0, 0.1056]], "relaxed_in": "r²SCAN", "starting_structure": "a measured one from the Crystallography Open Database"}, "values": {"filled_shells": {"Cu 3d": {"electrons_per_atom": 9.6, "centre_eV": -1.18, "lower_mark_eV": -3.1, "upper_mark_eV": -0.5}, "In 5s": {"electrons_per_atom": 0.6, "centre_eV": -6.62, "lower_mark_eV": -7.1, "upper_mark_eV": -3.4}, "In 5p": {"electrons_per_atom": 0.8, "centre_eV": -4.8, "lower_mark_eV": -6.4, "upper_mark_eV": -2.0}, "O 2p": {"electrons_per_atom": 5.0, "centre_eV": -4.38, "lower_mark_eV": -6.7, "upper_mark_eV": -2.1}}, "shares_within_0.3_eV_of_the_valence_band_top_percent": {"Cu 3d": 72, "O 2p": 12, "the rest": 15}, "shares_within_0.3_eV_of_the_conduction_band_bottom_percent": {"In 5s": 30, "Cu 3d": 29, "O 2p": 4, "In 5p": 2, "the rest": 35}, "shares_of_the_highest_filled_state_percent": {"Cu 3d": 71, "O 2p": 15, "the rest": 14}, "shares_of_the_lowest_empty_state_percent": {"Cu 3d": 33, "In 5s": 31, "the rest": 36}}, "ground_state": {"method": "r²SCAN", "program": "our DFT code", "energy_above_hull_meV_per_atom": 21, "magnetic_order": "none"}, "run_times": {"this_property": ["Our DFT code, r²SCAN single point with density of states (4 atoms, 10×10×10 k-mesh, 20×20×20 k-mesh for the density of states): 15 s on 4 vCPUs (AMD EPYC)."]}}